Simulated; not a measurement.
{"formula": "Y2Ni7Al12", "space_group": "P-6", "property": "electric field gradients and quadrupole couplings", "method": {"name": "r²SCAN", "program": "our DFT code", "known_error": "In our tests on 74 crystals, 83 quadrupole couplings of various elements lay typically 10% from the measured ones, and within 25% four times in five, though small ones can be far off."}, "notes": ["The gradients are for atoms at rest. Vzz is the tensor's principal value of largest size. A coupling is the size of eQVzz/h, for the isotope's tabulated quadrupole moment Q (Stone, IAEA, INDC(NDS)-0833, 2021). A site's number counts its element's sites in the structure's order."], "caution": "Some of these results are doubtful; see the notes after them.", "structure": {"cell": {"a": 9.432, "c": 4.015}, "sites": [["Y", "1a", 0, 0, 0], ["Y", "1d", "1/3", "2/3", 0.5], ["Ni", "1e", "2/3", "1/3", 0], ["Ni", "3j", 0.0151, 0.4578, 0], ["Ni", "3k", 0.2496, 0.2427, 0.5], ["Al", "3j", 0.1512, 0.7627, 0], ["Al", "3j", 0.3787, 0.2072, 0], ["Al", "3k", 0.017, 0.2778, 0.5], ["Al", "3k", 0.5474, 0.4161, 0.5]], "relaxed_in": "r²SCAN", "starting_structure": "a guess, made by putting other elements into a known structure and scaling its cell"}, "values": {"sites": {"Y1": {"Vzz_1e21_V_per_m2": -1.03, "asymmetry": 0.0}, "Y2": {"Vzz_1e21_V_per_m2": -4.68, "asymmetry": 0.0}, "Ni1": {"Vzz_1e21_V_per_m2": null}, "Ni2": {"Vzz_1e21_V_per_m2": 1.67, "asymmetry": 0.21, "isotope": "61Ni", "quadrupole_coupling_size_MHz": 6.53, "highest_NQR_line_MHz": 3.29}, "Ni3": {"Vzz_1e21_V_per_m2": 1.99, "asymmetry": 0.19, "isotope": "61Ni", "quadrupole_coupling_size_MHz": 7.8, "highest_NQR_line_MHz": 3.92}, "Al1": {"Vzz_1e21_V_per_m2": 0.55, "asymmetry": 0.63, "Vzz_axis": "at right angles to c (towards a neighbouring Ni)", "isotope": "27Al", "quadrupole_coupling_size_MHz": 1.94, "highest_NQR_line_MHz": 0.546}, "Al2": {"Vzz_1e21_V_per_m2": 1.44, "asymmetry": 0.82, "Vzz_axis": "at right angles to c", "isotope": "27Al", "quadrupole_coupling_size_MHz": 5.11, "highest_NQR_line_MHz": 1.39}, "Al3": {"Vzz_1e21_V_per_m2": -1.4, "asymmetry": 0.83, "Vzz_axis": "at right angles to c (towards a neighbouring Al)", "isotope": "27Al", "quadrupole_coupling_size_MHz": 4.97, "highest_NQR_line_MHz": 1.35}, "Al4": {"Vzz_1e21_V_per_m2": -1.5, "asymmetry": 0.58, "Vzz_axis": "along c", "isotope": "27Al", "quadrupole_coupling_size_MHz": 5.3, "highest_NQR_line_MHz": 1.5}}}, "ground_state": {"method": "r²SCAN", "program": "our DFT code", "energy_above_hull_meV_per_atom": 45, "magnetic_order": "none"}, "notes_on_the_results": {"notes": ["In 10²¹ V/m², Vzz comes out as −0.37 (asymmetry 0.00) at Ni1. That isn't given as a value, since it changes much with the k-points.", "At Al1, a coarser mesh of k-points changes the gradient by 5%.", "By Löwdin's projections, Al2's p orbital along the axis of Vzz holds 0.77 electrons, and the two across it 0.81 each on average; Al3's p orbital along the axis of Vzz holds 0.87 electrons, and the two across it 0.79 each on average; Al4's p orbital along the axis of Vzz holds 0.82 electrons, and the two across it 0.73 each on average. These counts move charge from anions to cations, so they compare only between sites with like neighbours, and to about 0.03 electron. In our tests an imbalance of under 0.2 electron followed the gradient poorly.", "The gradient at Ni2 and Ni3 is less sure than the known error says. In our repeats of gradients over 0.3 × 10²¹ V/m² that passed our other checks, our DFT code's and VASP's sizes differed by over a quarter at 17 of 48 sites of Ni and 12 of 44 of Ir, against 4% of all others.", "At Y1, Y2, Ni2 and Ni3, a coarser mesh of k-points may change the gradient by up to a quarter, or by 0.04 × 10²¹ V/m² where it is small.", "Where the asymmetry is near 1, Vzz's sign and axis say little."]}, "run_times": {"this_property": ["Our DFT code, r²SCAN single point with electric field gradients, 2 runs (21 atoms): 21 s (324 k-points) and 38 s (784 k-points) on 16 vCPUs (Intel Xeon).", "Our DFT code, r²SCAN single point (21 atoms, 324 k-points): 38 s on 16 vCPUs (Intel Xeon).", "Together these used 26 vCPU-minutes."]}}